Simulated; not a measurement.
{"formula": "V6SiSb", "space_group": "Pm-3", "property": "surface energy and work function", "of": {"face": "(1 0 0)", "terminations": ["V2Sb, with V at 1.26 Å beneath it as cut", "V, with V2Si at 1.14 Å beneath it as cut"]}, "method": {"name": "r²SCAN on a slab", "program": "dft", "known_error": "In our r²SCAN tests, work functions were 0.2 eV too low on average and up to 0.7 (37 faces of 16 crystals), and five elements' mean surface energies within 21% of measurement; compounds' are untested."}, "notes": ["The surface stress is rough: in our test on one face of a metal, it went from 0.8 to 1.9 N/m with the mesh and the thickness.", "The cut breaks 39.1 V–V (2.53 to 2.94 Å), 17.4 V–Sb (2.71 Å) and 8.7 V–Si (2.65 Å) bonds per nm², for the two new faces together.", "The slab's two sides differ, so its energy and stress are their means, and any pair of numbers is in the order of the terminations.", "The slab is bare and stoichiometric. A learned potential (PET-OMat) chose its cut and starting positions, from which r²SCAN relaxed it, with its middle held. A reconstruction may have been missed, and no other thickness was tried.", "The values leave out spin–orbit coupling."], "structure": {"cell": {"a": 4.799}, "sites": [["V", "6f", 0.2365, 0, 0.5], ["Si", "1a", 0, 0, 0], ["Sb", "1b", 0.5, 0.5, 0.5]], "relaxed_in": "r²SCAN", "starting_structure": "a calculated one, made by putting other elements into a structure from the Materials Project or the Crystallography Open Database and relaxing it with the learned potential PET-OMat", "slab": {"atoms": 24, "thickness_A": 14.4, "surface_cell": {"a": 4.8, "b": 4.8, "gamma": 90.0}}}, "values": {"mean_surface_energy_J_per_m2": 2.25, "work_function_eV": [4.15, 3.8], "mean_tensile_surface_stress_averaged_over_directions_N_per_m": 3.1, "outer_atoms_move_out_from_slab_middle_A": [{"V": -0.31, "Sb": 0.33}, {"V": -0.05}]}, "ground_state": {"method": "r²SCAN", "program": "dft", "energy_above_hull_meV_per_atom": 25, "magnetic_order": "none"}, "run_times": {"this_property": ["The learned potential PET-OMat, first guess at the structure, which DFT may not use (8 atoms): 9 s on 4 vCPUs (Intel Xeon).", "The learned potential PET-OMat, screening and relaxations of candidate slabs, 3 runs (at most 112 atoms): from 54 s (1 face) to 2.6 min (8 faces) on 16 vCPUs, summing to 4.6 min.", "r²SCAN relaxation in a fixed cell, 6 runs (cell with vacuum): from 21 s (32 atoms, 36 k-points, 5 steps) to 3.0 min (64 atoms, 24 k-points, 12 steps) on 16 vCPUs, summing to 8.8 min.", "r²SCAN single point, 8 runs: from 23 s (16 atoms, 960 k-points) to 4.2 min (64 atoms, 40 k-points, cell with vacuum) on 16 vCPUs, summing to 9.3 min.", "r²SCAN single point, 3 runs (8 atoms): from 65 s (1,536 k-points) to 2.6 min (1,920 k-points) on 4 vCPUs (Intel Xeon), summing to 5.3 min.", "Together these used 6.4 vCPU-hours.", "These runs were for 6 cuts of its faces together."]}}